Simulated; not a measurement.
{"formula": "LiCuVO4", "space_group": "Imma", "property": "phonon spectrum", "method": {"name": "harmonic phonons by finite displacements in r²SCAN", "program": "The DFT code for the forces and phonopy 4.13 for the interpolation, with our own scripts for the force constants and sums", "known_error": "In our tests of r²SCAN on magnetic insulators, mostly with a U, the highest optical frequency at Γ, without any longitudinal shift, was typically 1% from the measured one and at worst 35% (17 crystals), and the entropy, which lacks the spins' part, up to 22% too low (4)."}, "notes": ["The force constants are from frozen waves at 6 distinct wavevectors, on a superlattice that is at least 11 Å across.", "Its magnetic state has less symmetry than its space group, as has any distortion that comes with it, which can split modes, and where it makes two kinds of one named point, the softer is listed.", "The LO–TO splitting is from Born charges and ε∞ found by perturbation theory with PBEsol+U, on the crystal as relaxed in PBEsol+U, with a U of 7 eV on Cu and 2.4 eV on V, so the longitudinal modes and the highest frequency are less sure than the rest.", "The optical frequencies at Γ are without the shift of the longitudinal modes.", "The sums over the modes are given whether or not the crystal survives to each temperature, and leave out anharmonicity, thermal expansion and the spins' part.", "An instability between the calculated wavevectors could be missed, as could a weak one to a uniform strain.", "The Debye temperature is that of a Debye spectrum with the same mean frequency, and can lie far from the usual one, which rests on the sound waves.", "The dispersion's lines are in the reciprocal axes of the conventional cell, and run from Γ up to the wave that doubles the primitive cell. A point with * is interpolated, which is least sure for the lowest branches, and can make a real mode imaginary. At ζ = 0 the longitudinal modes have their shift for that direction. The moments make some equivalent directions unlike. Each line is only one of those, and its indices don't say which.", "Wavevectors q are in the reciprocal axes of the conventional cell.", "The remaining notes are on the crystal's structure and ground state.", "r²SCAN can choose the wrong magnetic order, or give one to a crystal that really has none."], "caution": "The crystal's structure or ground state is in some doubt; see the notes after the results.", "values": {"has_imaginary_modes": false, "highest_frequency_cm-1": 947, "optical_frequencies_at_gamma_cm-1": [108, 146, 154, 161, 174, 178, 190, 191, 213, 234, 238, 241, 245, 250, 281, 298, 301, 306, 328, 330, 344, 352, 371, 394, 410, 434, 449, 455, 466, 499, 514, 602, 631, 710, 741, 851, 875, 883, 888], "highest_longitudinal_frequency_at_gamma_cm-1": 946, "frequencies_at_zone_boundary_cm-1": {"q = (0, 0, 1)": [71, 107, 116, 120, 142, 157, 160, 162, 195, 202, 204, 245, 248, 248, 262, 269, 290, 290, 302, 303, 318, 326, 344, 350, 357, 382, 383, 411, 415, 419, 447, 464, 486, 490, 597, 641, 753, 766, 834, 889, 910, 920], "q = (0, 1/2, 1/2)": [82, 100, 107, 129, 138, 157, 174, 178, 191, 199, 210, 221, 222, 235, 256, 259, 274, 291, 306, 315, 324, 332, 352, 363, 364, 370, 391, 406, 414, 431, 439, 444, 489, 531, 615, 624, 728, 743, 871, 872, 881, 947], "q = (1/2, 0, 1/2)": [96, 108, 114, 115, 118, 132, 159, 179, 201, 215, 224, 234, 236, 242, 255, 263, 284, 301, 305, 321, 325, 332, 334, 354, 356, 358, 385, 387, 394, 414, 456, 464, 494, 501, 674, 677, 715, 788, 858, 866, 885, 906], "q = (1/2, 1/2, 0)": [106, 107, 132, 132, 157, 157, 184, 189, 205, 205, 218, 218, 227, 228, 243, 243, 300, 301, 318, 318, 342, 342, 358, 358, 366, 366, 384, 385, 393, 394, 443, 444, 490, 490, 680, 681, 721, 722, 869, 870, 911, 911]}, "dispersion_cm-1": {"(ζ, 0, 0)": {"ζ = 0": [0, 0, 0, 108, 146, 154, 161, 175, 178, 190, 191, 213, 234, 238, 245, 250, 251, 281, 298, 301, 306, 328, 344, 345, 352, 371, 400, 410, 433, 449, 455, 466, 499, 514, 602, 710, 741, 820, 851, 875, 883, 888], "ζ = 1/2*": [101, 102, 108, 123, 127, 134, 156, 180, 195, 209, 224, 235, 239, 249, 250, 256, 284, 299, 316, 320, 323, 325, 347, 348, 356, 359, 378, 388, 394, 414, 456, 464, 489, 505, 673, 690, 699, 801, 855, 869, 888, 896], "ζ = 1": [71, 107, 116, 120, 142, 157, 160, 162, 195, 202, 204, 245, 248, 248, 262, 269, 290, 290, 302, 303, 318, 326, 344, 350, 357, 382, 383, 411, 415, 419, 447, 464, 486, 490, 597, 641, 753, 766, 834, 889, 910, 920]}, "(0, ζ, 0)": {"ζ = 0": [0, 0, 0, 108, 146, 154, 161, 174, 180, 190, 191, 213, 234, 239, 241, 245, 250, 281, 298, 301, 306, 330, 344, 352, 371, 387, 394, 410, 433, 449, 455, 499, 514, 527, 602, 631, 710, 741, 851, 883, 888, 946], "ζ = 1/2*": [85, 104, 105, 131, 142, 152, 164, 173, 193, 204, 207, 220, 225, 234, 256, 259, 280, 290, 304, 321, 322, 331, 349, 357, 362, 368, 394, 407, 417, 430, 440, 446, 507, 509, 617, 623, 729, 741, 871, 873, 884, 945], "ζ = 1": [71, 107, 116, 120, 142, 157, 160, 162, 195, 202, 204, 245, 248, 248, 262, 269, 290, 290, 302, 303, 318, 326, 344, 350, 357, 382, 383, 411, 415, 419, 447, 464, 486, 490, 597, 641, 753, 766, 834, 889, 910, 920]}, "(0, 0, ζ)": {"ζ = 0": [0, 0, 0, 108, 154, 161, 174, 176, 178, 190, 191, 213, 234, 238, 241, 250, 256, 298, 301, 306, 328, 330, 344, 352, 360, 383, 394, 410, 434, 452, 455, 466, 499, 514, 602, 631, 740, 763, 851, 875, 888, 934], "ζ = 1/2*": [54, 65, 79, 109, 159, 160, 163, 173, 183, 193, 208, 230, 239, 242, 250, 254, 266, 295, 302, 323, 326, 327, 334, 341, 371, 378, 388, 411, 420, 433, 454, 464, 495, 502, 598, 637, 753, 760, 843, 883, 895, 930], "ζ = 1": [71, 107, 116, 120, 142, 157, 160, 162, 195, 202, 204, 245, 248, 248, 262, 269, 290, 290, 302, 303, 318, 326, 344, 350, 357, 382, 383, 411, 415, 419, 447, 464, 486, 490, 597, 641, 753, 766, 834, 889, 910, 920]}}, "density_of_states": {"bin_width_cm-1": 50, "percent_of_modes": [0, 3, 8, 11, 12, 7, 13, 12, 7, 6, 2, 0, 2, 2, 3, 1, 0, 7, 3]}, "mean_frequency_cm-1": 381, "mean_frequency_by_element_cm-1": {"Li": 315, "Cu": 203, "V": 399, "O": 437}, "debye_temperature_of_the_mean_frequency_K": 731, "widest_gap_cm-1": 66, "branch_groups": [{"branches": 34, "range_cm-1": [0, 531], "kinetic_energy_percent": {"O": 53, "Cu": 18, "Li": 17, "V": 12}}, {"branches": 4, "range_cm-1": [597, 820], "kinetic_energy_percent": {"O": 75, "V": 24}}, {"branches": 4, "range_cm-1": [834, 947], "kinetic_energy_percent": {"O": 75, "V": 25}}], "zero_point_energy_meV_per_atom": 70.8, "vibrational_free_energy_meV_per_atom": {"50 K": 71, "100 K": 70, "200 K": 62, "298 K": 47, "600 K": -35, "1000 K": -198}, "vibrational_entropy_J_per_K_mol_atoms": {"50 K": 0.8, "100 K": 3.8, "200 K": 11.4, "298 K": 18.1, "600 K": 32.9, "1000 K": 44.9}, "isochoric_heat_capacity_J_per_K_mol_atoms": {"50 K": 2.1, "100 K": 7.2, "200 K": 14.8, "298 K": 18.7, "600 K": 22.9, "1000 K": 24.1}, "isochoric_specific_heat_at_298_K_J_per_g_K": 0.704, "mean_on_site_force_constant_N_per_m": {"Li": 44, "Cu": 203, "V": 727, "O": 231}, "rms_displacement_along_one_axis_at_298_K_Å": {"Li": 0.127, "Cu": 0.08, "V": 0.07, "O": 0.087}, "rms_displacement_along_one_axis_at_0_K_Å": {"Li": 0.092, "Cu": 0.042, "V": 0.038, "O": 0.058}, "rms_displacement_by_axis_at_298_K_Å": {"Li": {"a": 0.111, "b": 0.119, "c": 0.148}, "Cu": {"a": 0.066, "b": 0.066, "c": 0.104}, "V": {"a": 0.06, "b": 0.071, "c": 0.077}, "O": {"a": 0.081, "b": 0.081, "c": 0.097}}}, "structure": {"cell": {"a": 5.638, "b": 5.739, "c": 8.764}, "sites": [["Li", "4c", 0.25, 0.25, 0.25], ["Cu", "4a", 0, 0, 0], ["V", "4e", 0, 0.25, 0.6164], ["O", "8h", 0, 0.0137, 0.7269], ["O", "8i", 0.2366, 0.25, -0.001]], "relaxed_in": "r²SCAN", "starting_structure": "a measured one from the Crystallography Open Database"}, "ground_state": {"method": "r²SCAN", "program": "dft", "energy_above_hull_meV_per_atom": 5, "magnetic_order": "antiferromagnetic"}, "notes_on_the_results": {"notes": ["The zone's boundary is listed only where a wave doubles the cell. The softest mode there has 50% of its kinetic energy on Cu, 26% on O and 23% on V, and moves the atoms mostly along b. Cu moves furthest.", "The forces are those of its calculated antiferromagnetic order at 0 K.", "The remaining notes are on the crystal's structure and ground state.", "Learned potentials relaxed some other structures of this formula and put them higher, and DFT didn't calculate them, so one may still be lower.", "Without a U, the gap in r²SCAN of a compound with moments on an open d shell can be several times too narrow."]}, "run_times": {"this_property": ["r²SCAN single point, 210 runs (spin-polarised): from 34 s (28 atoms, 96 k-points) to 2.9 min (56 atoms, 48 k-points) on 16 vCPUs, summing to 3.9 h.", "PBEsol+U single point, 2 runs (28 atoms, 32 k-points, spin-polarised): 26 to 27 s each on 4 vCPUs (AMD EPYC).", "PBEsol+U single point (28 atoms, 160 k-points, spin-polarised): 18 s on 16 vCPUs (AMD EPYC).", "PBEsol+U search for the lowest filling of the orbitals (28 atoms, 15 k-points, spin-polarised, light settings): 37 s on 4 vCPUs (AMD EPYC).", "PBEsol+U relaxation (28 atoms, 32 k-points, spin-polarised, 6 steps): 13 s on 16 vCPUs (AMD EPYC).", "PBEsol+U single point with band energies, 2 runs (28 atoms, 160 k-points, spin-polarised): 60 s (bands at 25 k-points) and 61 s (bands at 80 k-points) on 16 vCPUs (Intel Xeon).", "PBEsol+U DFPT permittivity and Born charges with their ground state (28 atoms, 64 k-points, further k-points of its own for the field's response, spin-polarised): 59 s on 16 vCPUs (AMD EPYC).", "phonopy, phonon spectrum and thermal properties from given force constants (14 atoms): 7 s on 4 vCPUs (AMD EPYC).", "phonopy, phonon density of states from given force constants (14 atoms): 3 s on 4 vCPUs (AMD EPYC).", "phonopy, phonon dispersion from given force constants (14 atoms): 2 s on 4 vCPUs (AMD EPYC).", "Together these used 64 vCPU-hours."]}}